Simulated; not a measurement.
{"formula": "Hg3AsSe4I", "space_group": "P6_3mc", "property": "refractive index and optical absorption", "method": {"name": "r²SCAN+rVV10 by independent particles, moved to HSE06's gap, without excitons, local fields, phonons or spin–orbit coupling", "program": "dft", "known_error": "In our tests on 54 crystals with direct gaps over 1.2 eV, it missed the refractive index measured below the gap by 3% on average, while Abbe numbers were about a quarter too high, and absorption near the edge was often only half the measured."}, "notes": ["Local fields, which are strong in a molecule or a molecular ion, would lower the index most along its bonds, and can halve the birefringence. If p, d or f levels of Hg and I form a band edge, spin–orbit coupling mixes them, which can shrink the spread between polarisations.", "The onsets share the error of HSE06's gap. In our tests on 150 semiconductors to which it gave 1 to 4 eV, HSE06 missed the measured gap by 0.3 eV on average, and was up to about 1 eV too narrow in ionic ones.", "Coordinates of k are in the reciprocal axes of the conventional cell.", "The remaining notes are on the crystal's structure and ground state.", "The gap in r²SCAN+rVV10 is typically 20 to 30% too narrow, by our tests.", "With spin–orbit coupling a gap in r²SCAN+rVV10 is usually too narrow, so it needn't be nearer the real one than the gap without."], "caution": "Some of these results are doubtful; see the notes after them.", "structure": {"cell": {"a": 7.75, "c": 9.986}, "sites": [["Hg", "6c", 0.4965, 0.5035, 0], ["As", "2a", 0, 0, 0.011], ["Se", "2b", "1/3", "2/3", 0.1381], ["Se", "6c", 0.1509, 0.8491, 0.3788], ["I", "2b", "1/3", "2/3", 0.7211]], "relaxed_in": "r²SCAN+rVV10", "starting_structure": "a measured one from the Crystallography Open Database"}, "values": {"refractive_index_at_long_wavelengths": 2.85, "electronic_permittivity": 8.12, "refractive_index_at_589_nm": 3.49, "refractive_index_at_589_nm_by_polarisation": {"across c": 3.73, "along c": 2.96}, "birefringence_at_long_wavelengths": 0.302, "birefringence_at_589_nm": 0.762, "abbe_number": null, "onset_of_direct_absorption_at_1_per_μm_eV": 2.09, "onset_above_band_gap_eV": 0.05, "onset_of_direct_absorption_at_10_per_μm_eV": 2.65, "direct_absorption_at_589_nm_per_μm": 1.6, "efficiency_of_an_ideal_solar_cell_0.5_μm_thick_by_direct_absorption_percent": 20.0}, "measured": ["The measured optical gap is 2.13 eV, taken as an indirect gap, at an unstated temperature, from a Tauc plot of absorption, on a single crystal, taken here to be of the form with space group P6_3mc (Chen et al., Materials Horizons, 2023).", "A measured optical gap includes the effect of vibrations, which usually narrow it, by as much as 1 eV in the widest gaps. The exciton's binding lowers it too, and only some calculations include that. It can lie above a calculated one where the gap is indirect or forbidden, or where it is read from a Tauc plot, which depends on the kind of transition that is assumed."], "ground_state": {"method": "r²SCAN+rVV10", "program": "dft", "energy_above_hull_meV_per_atom": 0, "magnetic_order": "none"}, "notes_on_the_results": {"notes": ["Every transition is moved up by 0.51 eV, which makes the least direct gap 2.09 eV, as in HSE06. The band gap in HSE06 is 2.04 eV, and without phonons nothing is absorbed between the two.", "The transition across r²SCAN+rVV10's least direct gap, at a point near k = (0, 0, 0.27), is allowed: its Kane energy 2|p|²/m is 6.00 eV, as a mean over polarisations (9.0 across c and 0.00 along c). That is summed over the 2 transitions within about 0.03 eV of the lowest.", "Some polarisation reaches 1 per μm at 2.09 eV, and at 2.47 eV all of them do, a spread of 0.38 eV. By axis, it is first reached at 2.09 eV across c and 2.47 eV along c.", "Up to 9 eV, the mean ε₂, smoothed by 0.1 eV, has peaks of 13 at 3.9 eV and 6.3 at 6.1 eV.", "Light of 589 nm lies above the direct gap, so the index there is the real part of a complex one, which we haven't tested and which can change fast with the wavelength. The mean index rises by 0.2986 from 656 to 486 nm, for an Abbe number of 8.4, which doesn't count, since the crystal absorbs at or near those wavelengths.", "Sunlight (AM1.5G) offers 13.6 mA/cm² above the band gap of 2.04 eV, of which a film 500 nm thick on a mirror, with no reflection at its front, absorbs 12.5. With only the radiative loss of a perfect absorber with that gap, a film's efficiency would be 20.0%.", "Spin–orbit coupling, which is left out, narrows the least direct gap by 0.18 eV, and may move the onsets by as much. The absorption at 589 nm could then be much stronger.", "The remaining notes are on the crystal's structure and ground state.", "The ground state's band edges weren't searched for again with spin–orbit coupling, so its gap with that may be too wide."]}, "run_times": {"this_property": ["HSE06 single point with band energies (18 atoms, 3×3×3 k-mesh, bands at 7 k-points): 1.9 min on 16 vCPUs (AMD EPYC).", "r²SCAN+rVV10 single point with independent-particle optics (18 atoms, 48 k-points, 248 bands, k·p interpolation between the k-points): 2.2 min on 4 vCPUs (AMD EPYC).", "r²SCAN+rVV10 single point with independent-particle optics (18 atoms, 48 k-points, 1 k-point for the optics, 34 empty bands): 67 s on 4 vCPUs (AMD EPYC).", "Together these used 44 vCPU-minutes."]}}